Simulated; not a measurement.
{"step": "Ru(cymene)(chd)* + O* → Ru(cymene)* + cyclo[CH(O)CH2CH2CHCHCH]*", "abbreviations": {"cymene": "p-cymene, C10H14", "chd": "1,3-cyclohexadiene, C6H8"}, "face": "Ru(0001)", "about": "Part of a network of reactions for the thermal atomic layer deposition of Ru on itself. The slab was cut from the crystal at rev-vdW-DF2's lattice (a = 2.711, c = 4.276 Å), and is 6.4 Å thick, with its lowest 50% of atoms held. In rev-vdW-DF2's tests of this slab with Cl, CO and an adatom, a finer k-mesh than the energies' moved an energy of adsorption by up to 0.01 eV (0.5%), a wider cell (where the site was the same) by 0.01 eV (0.6%), and more held layers by 0.07 eV (3.3%), where the percentages are of those energies' mean size.", "method": "Plane-wave PAW DFT in our DFT code. rev-vdW-DF2 made the structures and vibrations, from starts that learned potentials proposed, and r²SCAN+rVV10, optB88-vdW and RPBE are single points on those structures. optB88-vdW is close kin to rev-vdW-DF2, so their agreement shows little, and RPBE has no dispersion, so it binds large fragments too weakly. A star marks what is adsorbed. Each fragment is alone in its cell on a clean face, where a film that grows is crowded and rough. Energies are electronic, with no zero-point energy unless they say so. The slab is Ru100, with its lowest 50 atoms held, in a cell of 1.59 nm² by 27.5 Å, with a dipole correction. Its k-mesh is 2×2 shifted for structures and 3×3 shifted for energies, which are extrapolated from a Gaussian smearing of 0.2 eV. Each energy had a search for lower electronic states. rev-vdW-DF2's also tested for a magnet, and the other methods have spin only where it found one. Wavenumbers are with the slab held still, so by the reduced mass the stretch of a bond to one of its atoms is too low, by up to about half where that atom is much the lighter. Reactants and products are each at their lowest found, and apart, from runs that aren't among those timed here. For a metal complex that any cycle doses, a whole silane, H2, O2, O3 and N2O, that is only among the forms in which it lands from the gas. Atoms count as bonded within 1.22 times the sum of their covalent radii plus 0.1 Å, and hollows of different stacking aren't told apart.", "search": "The learned potential PET-MAD began 64 scans, and refined the lowest, which it also tried at 24 other places. Another learned potential climbed from 32 copies of the lowest tops. DFT tried 2 of the lowest paths, and a lower one may exist. Moves between sites and conformers are taken to be faster than the step. One calculator jumped between all these structures, which is the likely cause of any warning on its trajectory's energy.", "known_errors": ["Against 15 barriers of small molecules on Ru, Rh, Ir and NiAl, derived from measurements (three are those of functionals that match molecular beams, one of them RPBE), the mean absolute error was 0.41 eV (46% of the mean size) in rev-vdW-DF2, 0.50 (55%) in r²SCAN+rVV10, 0.35 (39%) in optB88-vdW and 0.16 (18%) in RPBE. On average rev-vdW-DF2 put the 7 from the gas 0.56 eV (77%) too low, the 5 splittings on the surface 0.29 eV (31%) too low and the 3 recombinations 0.28 eV (22%) too high. In rev-vdW-DF2, 29 differences between them of over 0.2 eV (0.87 on average) were 58% off, and 86% had the right sign. So rev-vdW-DF2 missed our pass mark (0.2 eV and 25%, with differences under 50% off and 85% right in sign). RPBE met it. Trends between faces are barely tested. No measured case had a halogen, a precursor or a large ligand, or was on Mo or a silicide.", "In all 26 whole reactions that were checked against tabulated enthalpies (of metal halides, carbonyls and RuO₄), all four methods put the way from the gaseous precursor to the film too far uphill, by a mean 1.6 to 1.9 eV a molecule (47% to 57% of the mean size). Their spread doesn't show this error, and how it's shared among the steps is unknown.", "A random 162 steps were searched again on PET-MAD alone, about three times as hard and from another seed. In rev-vdW-DF2 its top was over 0.1 eV lower (about 14% of a typical barrier) in 24, and that much higher in 11. Only 10 of the lower ones were converged saddles that lead to the products, and those were at most 0.5 eV lower.", "As a test of the program alone, VASP made r²SCAN+rVV10 single points on the same structures for 1099 steps of smaller fragments without spin. Its barriers differed from our DFT code's by a mean 0.004 eV (0.6% of their mean size), and by at most 0.03."], "outcome": "On the lowest proposed path DFT couldn't converge this step's saddle, so the barrier is only an estimate, which may be too high or too low. The top is no stationary point: DFT relaxed it with its reacting coordinates held where PET-MAD's path was highest, and with springs on any other bond within the adsorbate that was about to part. Its distances from the slab were held too, as a first relaxation slid away from that point or was otherwise unsound. ", "reaction_energy_eV": {"rev-vdW-DF2": -1.62, "r²SCAN+rVV10": -1.66, "optB88-vdW": -1.72, "RPBE": -1.77, "range": "0.15 eV, 9% of their mean size (0.10 eV without RPBE)", "signs": "agree"}, "in_rev-vdW-DF2": {"apart": {"Ru(cymene)(chd)*": "C to 1 Ru (×3); H to 1 Ru", "O*": "O to 3 Ru", "Ru(cymene)*": "Ru to 3 Ru", "cyclo[CH(O)CH2CH2CHCHCH]*": "O to 2 Ru; C to 1 Ru (×2); C to 2 Ru"}, "at_the_top": {"bonds_to_the_slab_Å": {"O40–Ru(s)": [1.76]}, "own_bonds_Å": {"Ru1–C6": 2.27, "C2–C6": 1.5, "Ru1–C7": 2.19, "C6–C7": 1.43, "Ru1–C9": 2.18, "C7–C9": 1.43, "Ru1–C11": 2.3, "C9–C11": 1.42, "C11–C12": 1.51, "C12–C14": 1.53, "C12–C18": 1.54, "Ru1–C22": 2.29, "C11–C22": 1.42, "Ru1–C24": 2.29, "C6–C24": 1.41, "C22–C24": 1.42, "Ru1–C26": 2.14, "Ru1–C28": 2.25, "C26–C28": 1.44, "C28–C30": 1.37, "C30–C32": 1.5, "C32–C35": 1.53, "Ru1–C38": 2.22, "C26–C38": 1.42, "C35–C38": 1.51}, "bader_charge_e": -0.38, "bader_charges_e": {"Ru1": 0.6, "C2": 0.03, "C6": -0.03, "C7": -0.08, "C9": -0.08, "C11": -0.04, "C12": 0.09, "C14": 0.01, "C18": 0.02, "C22": -0.11, "C24": -0.09, "C26": -0.11, "C28": -0.09, "C30": -0.08, "C32": 0.02, "C35": 0.05, "C38": -0.08, "O40": -0.73}, "work_function_eV": {"clean": 5.29, "with_it": 3.68}, "d_band_centre_of_the_bonded_atoms_when_clean_eV": -1.46, "largest_move_of_a_slab_atom_Å": 0.15}}, "notes": ["Ru(cymene)(chd)* is taken as it lands from the gas, with no full bond from its Ru to the slab. A form with one may be much lower, and may be the one in which it lands on another face.", "Whatever has over nine atoms other than H is in a wider cell than the rest. Each energy is taken against its own cell's clean slab."], "run_times": ["a search for a fragment's poses with the learned potential PET-MAD (139 atoms): 688 s on 16 vCPUs (AMD EPYC).", "a search for a step's saddles with the learned potential PET-MAD (140 atoms): 8,230 s on 16 vCPUs (AMD EPYC).", "rev-vdW-DF2 search for a saddle and its ends in our DFT code, with the learned potential PET-MAD choosing the steps, 3 runs (140 atoms): 2,290 to 15,440 s each on 16 vCPUs (AMD EPYC).", "rev-vdW-DF2 relaxation of a slab in our DFT code (100 atoms): 82 s on 16 vCPUs (AMD EPYC).", "rev-vdW-DF2 single point on a slab in our DFT code, with a search for lower electronic states, 3 runs (100 to 140 atoms): 43 to 1,736 s each on 16 vCPUs (AMD EPYC).", "r²SCAN+rVV10 single point on a slab in our DFT code, with a search for lower electronic states, 2 runs (100 to 140 atoms): 330 to 731 s each on 16 vCPUs (AMD EPYC).", "optB88-vdW single point on a slab in our DFT code, with a search for lower electronic states, 2 runs (100 to 140 atoms): 94 to 227 s each on 16 vCPUs (AMD EPYC).", "RPBE single point on a slab in our DFT code, with a search for lower electronic states, 2 runs (100 to 140 atoms): 73 to 167 s each on 16 vCPUs (AMD EPYC, Intel Xeon).", "searches for saddles and their ends with a learned potential, and not DFT (140 atoms): 26 s on one shared H100.", "rev-vdW-DF2 relaxation of a held top in our DFT code, with the learned potential PET-MAD choosing the steps (140 atoms): 341 s on 16 vCPUs (AMD EPYC).", "rev-vdW-DF2 force constants of an adsorbate by finite differences in our DFT code, 7 runs (140 atoms): 1,807 to 2,704 s each on 16 vCPUs (AMD EPYC)."]}